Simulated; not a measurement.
{"formula": "Sr11Ru10O33", "space_group": "P-1", "property": "band gap", "method": {"name": "HSE06, without phonons or spin–orbit coupling", "program": "dft", "known_error": "In our one test on a magnet of a 4d or 5d metal HSE06's gap was about 2 eV wider than the measured one, and in 44 magnetic insulators of 3d metals it missed by 0.7 eV on average."}, "notes": ["The remaining notes are on the crystal's structure and ground state.", "r²SCAN can choose the wrong magnetic order, or give one to a crystal that really has none."], "caution": "Some of these results are doubtful; see the notes after them.", "structure": {"cell": {"a": 8.827, "b": 8.795, "c": 9.647, "alpha": 100.49, "beta": 90.21, "gamma": 113.8}, "sites": [["Sr", "1a", 0, 0, 0], ["Sr", "2i", 0.111, 0.746, 0.4557], ["Sr", "2i", 0.1875, 0.4594, 0.9074], ["Sr", "2i", 0.2883, 0.1766, 0.3775], ["Sr", "2i", 0.3679, 0.9083, 0.8022], ["Sr", "2i", 0.46, 0.6596, 0.2793], ["Ru", "2i", 0.0496, 0.3651, 0.2276], ["Ru", "2i", 0.1359, 0.0894, 0.6868], ["Ru", "2i", 0.2306, 0.8206, 0.1342], ["Ru", "2i", 0.3124, 0.5405, 0.5892], ["Ru", "2i", 0.4055, 0.2711, 0.0471], ["O", "1b", 0, 0, 0.5], ["O", "1e", 0.5, 0.5, 0], ["O", "1h", 0.5, 0.5, 0.5], ["O", "2i", 0.058, 0.8703, 0.7465], ["O", "2i", 0.0563, 0.8713, 0.2254], ["O", "2i", 0.0675, 0.6931, 0.9602], ["O", "2i", 0.1387, 0.5892, 0.6896], ["O", "2i", 0.1587, 0.6062, 0.2122], ["O", "2i", 0.1601, 0.4163, 0.4219], ["O", "2i", 0.2324, 0.3181, 0.6492], ["O", "2i", 0.2314, 0.3189, 0.1463], ["O", "2i", 0.264, 0.1942, 0.8688], ["O", "2i", 0.3071, 0.0472, 0.6016], ["O", "2i", 0.3063, 0.0305, 0.0621], ["O", "2i", 0.3682, 0.9273, 0.2998], ["O", "2i", 0.3882, 0.7442, 0.531], ["O", "2i", 0.4065, 0.7621, 0.0434], ["O", "2i", 0.4613, 0.659, 0.7689]], "relaxed_in": "r²SCAN", "starting_structure": "a calculated one from the Materials Project"}, "values": {"band_gap_eV": 0.68, "gap_type": null, "least_direct_gap_eV": null}, "ground_state": {"method": "r²SCAN", "program": "dft", "energy_above_hull_meV_per_atom": 18, "band_gap_eV": 0.27, "magnetic_order": "antiferromagnetic"}, "notes_on_the_results": {"notes": ["Whether the gap is direct is left open, since the calculated cell, of 108 atoms, is nearly 22 copies of a smaller one, whose bands it folds together.", "HSE06 can hold up moments and open a false gap in a compound of a 4d or 5d metal that is really a metal, as many ruthenates and molybdates are.", "The remaining notes are on the crystal's structure and ground state.", "The ground state leaves out spin–orbit coupling, which is strong on Ru, and can change or remove the moments, and with them the order and any gap."]}, "run_times": {"this_property": ["HSE06 single point with band energies (108 atoms, 4 k-points, bands at 3 k-points, spin-polarised): 2.8 min on 32 vCPUs (AMD EPYC).", "PBEsol+U single point, 7 runs (108 atoms, 4 k-points, spin-polarised): 39 to 75 s each on 16 vCPUs (AMD EPYC), summing to 6.5 min.", "PBEsol+U search for the lowest filling of the orbitals (108 atoms, 4 k-points, spin-polarised, light settings): 16 min on 16 vCPUs (AMD EPYC).", "HSE06 single point with band energies (108 atoms, 4 k-points, bands at 3 k-points, spin-polarised): 55 min on 32 vCPUs (Intel Xeon).", "Together these used 37 vCPU-hours."]}}